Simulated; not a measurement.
{"formula": "Pb2O3", "space_group": "R-3", "property": "effective masses", "method": {"name": "r²SCAN without spin–orbit coupling or phonons, as the bare bands' conductivity masses, averaged over each edge's carriers at 300 K", "program": "The DFT code and BoltzTraP2 26.3.1", "known_error": "In our tests against HSE06 with spin–orbit coupling, r²SCAN's mean masses were 8% off for the electrons of 12 semiconductors and 13% off for the holes of nine, which were mostly too light."}, "notes": ["A carrier's mass is the harmonic mean over directions.", "The distance to the next band is the least at one k-point, among the states within 0.1 eV of the edge.", "Spin–orbit coupling on its heavy atoms can change the masses markedly.", "Coordinates of k are in the reciprocal axes of the conventional cell.", "The remaining notes are on the crystal's structure and ground state.", "The gap in r²SCAN is typically 20 to 30% too narrow, by our tests."], "caution": "The crystal's structure or ground state is in some doubt; see the notes after the results.", "structure": {"cell": {"a": 5.693, "c": 19.052}, "sites": [["Pb", "6c", 0, 0, 0.1173], ["Pb", "6c", 0, 0, 0.3356], ["O", "18f", 0.0042, 0.3578, 0.938]], "relaxed_in": "r²SCAN", "starting_structure": "a calculated one from the Open Quantum Materials Database"}, "values": {"electron_mass_mₑ": 1.2, "electron_masses_by_direction_mₑ": {"in the ab plane": 2.2, "along c": 0.59}, "electron_density_of_states_mass_mₑ": 1.4, "effective_density_of_conduction_states_at_300_K_per_cm3": 4.4e+19, "conduction_bottom_at": "zone-boundary point k = (0, 0, 1.5)", "distance_to_the_next_conduction_band_eV": 1.53, "hole_mass_mₑ": 1.4, "hole_masses_by_direction_mₑ": {"in the ab plane": 1.1, "along c": 2.8}, "hole_density_of_states_mass_mₑ": 5.5, "effective_density_of_valence_states_at_300_K_per_cm3": 3.2e+20, "valence_top_at": "near k = (0.63, −0.38, 0.8)", "distance_to_the_next_valence_band_eV": 0.45}, "ground_state": {"method": "r²SCAN", "program": "dft", "energy_above_hull_meV_per_atom": 30, "magnetic_order": "none"}, "notes_on_the_results": {"notes": ["The remaining notes are on the crystal's structure and ground state.", "Another structure of this formula, one from the Materials Project in space group P2_1/c, lies 21 meV per atom below the crystal."]}, "run_times": {"this_property": ["r²SCAN single point with band energies, 2 runs (10 atoms, 4×4×4 k-mesh): 6 s (bands at 1 k-point) and 11 s (bands at 56 k-points) on 4 vCPUs (AMD EPYC).", "r²SCAN single point with band energies, 4 runs (10 atoms, 4×4×4 k-mesh): from 8 s (bands at 297 k-points) to 10 s (bands at 320 k-points) on 16 vCPUs (AMD EPYC), summing to 34 s.", "BoltzTraP2, band interpolation and Boltzmann transport (10 atoms, 3 bands, 580 irreducible k-points): 6 s on 4 vCPUs (AMD EPYC).", "Together these used 11 vCPU-minutes."]}}